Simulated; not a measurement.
{"formula": "Rb2AuCl", "space_group": "Cmcm", "property": "Mössbauer parameters", "of": {"nucleus": "197Au"}, "method": {"name": "r²SCAN+rVV10", "program": "dft", "known_error": "Those of linear gold(I) were 11 to 38% too small, and those of square-planar gold(III) up to 1.9 mm/s off, most of all where the measured one is near zero."}, "notes": ["Spin–orbit coupling is left out, which can move the gradients at and beside Au. In our tests it moved some heavy elements' by next to nothing, and Bi's in Bi₂Se₃ by over half.", "The line was fitted to shifts from −1.47 to +2.45 mm/s, so one outside that range may be further off."], "caution": "The crystal's structure or ground state is in some doubt; see the notes after the results.", "values": {"sites": {"Au": {"isomer_shift_mm_per_s": null, "quadrupole_splitting_mm_per_s": 2.08, "Vzz_1e21_V_per_m2": 19.5, "asymmetry": 0.23, "Vzz_axis": "along a"}}}, "structure": {"cell": {"a": 4.68, "b": 25.673, "c": 4.7}, "sites": [["Rb", "4c", 0, 0.0663, 0.25], ["Rb", "4c", 0, 0.3168, 0.25], ["Au", "4c", 0, 0.4661, 0.25], ["Cl", "4c", 0, 0.1903, 0.25]], "relaxed_in": "r²SCAN+rVV10", "starting_structure": "a calculated one from the Alexandria database"}, "ground_state": {"method": "r²SCAN+rVV10", "program": "dft", "energy_above_hull_meV_per_atom": 17, "magnetic_order": "none"}, "notes_on_the_results": {"notes": ["The parameters are for atoms at rest. Velocities are for the γ ray of 77.3 keV. The splitting has the sign of eQVzz, for the ground level's tabulated quadrupole moment Q of +547 mb (Stone, IAEA, INDC(NDS)-0833, 2021).", "At Au the isomer shift comes out as +7.18 mm/s.", "By Löwdin's projections in the DFT code, Au's d orbitals hold 9.92 electrons, and dxy + dx²−y² − (dxz + dyz)/2 − dz² is −0.01, with z along the axis of Vzz. These counts move charge from anions to cations, so they compare only between sites with like neighbours, and to about 0.03 electron. A positive imbalance makes Vzz more positive, but uneven p orbitals, which aren't counted, often outweigh it.", "The isomer shift is against a source in Pt, from the density at the nucleus by a straight line that is fitted to the measured shifts of 12 sites. It misses those by nearly a fifth of their range, so the shift isn't given as a value.", "The remaining notes are on the crystal's structure and ground state.", "In our tests on compounds of Rh, Ir, Pd, Pt or Au with oxygen or a halogen, so narrow a gap in r²SCAN+rVV10 was typically 45 to 65% narrower than HSE06's, which may itself be too wide."]}, "run_times": {"this_property": ["r²SCAN+rVV10 single point with electric field gradients (8 atoms, 160 k-points): 20 s on 4 vCPUs (Intel Xeon).", "r²SCAN+rVV10 single point (8 atoms, 160 k-points): 40 s on 4 vCPUs (Intel Xeon).", "Together these used 4.0 vCPU-minutes."]}}